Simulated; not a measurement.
{"formula": "HfFeRuSi", "space_group": "F-43m", "property": "elastic stiffness", "method": {"name": "r²SCAN, from the stresses under strains of about 1% with the atoms relaxed, at 0 K", "program": "dft", "known_error": "In our tests of r²SCAN on semiconductors and insulators without moments, the bulk modulus was typically 6% from the measured one (167 crystals), and the shear modulus 4%, mostly too high (57)."}, "notes": ["The constants are the independent ones, in Voigt's notation.", "The first three moduli are a polycrystal's, as Hill's means of Reuss's and Voigt's bounds, and they give the sound speeds and the Debye temperature. The hydrostatic bulk modulus is a single crystal's, in the limit of zero pressure. The minimum conductivity is Cahill's estimate of what vibrations alone would carry in the same solid fully disordered, at high temperature, and isn't the crystal's.", "An elastically stable crystal can still have unstable vibrations.", "The values leave out spin–orbit coupling.", "The remaining notes are on the crystal's structure and ground state.", "r²SCAN puts the magnetic metals Cr, Fe and Co too low in energy beside many of their compounds, so one that has been made can seem unstable, most of all where that element is among its competing phases.", "In an intermetallic compound, boride, carbide or silicide of a transition metal, the gap in r²SCAN can be too wide as well as too narrow."], "values": {"bulk_modulus_GPa": 235, "shear_modulus_GPa": 121, "young_modulus_GPa": 309, "poisson_ratio": 0.28, "elastically_stable": true, "elastic_constants_GPa": {"C11": 422, "C12": 141, "C44": 109}, "density_g_per_cm3": 11.1, "hydrostatic_bulk_modulus_GPa": 235, "bulk_modulus_bounds_GPa": [235, 235], "shear_modulus_bounds_GPa": [120, 122], "universal_anisotropy_index": 0.08, "bulk_over_shear_modulus": 1.94, "young_moduli_along_x_y_z_GPa": [351, 351, 351], "linear_compressibilities_along_x_y_z_per_TPa": [1.42, 1.42, 1.42], "longitudinal_sound_speed_km_per_s": 5.98, "transverse_sound_speed_km_per_s": 3.3, "mean_sound_speed_km_per_s": 3.68, "debye_temperature_K": 459, "minimum_lattice_thermal_conductivity_W_per_m_K": 1.2}, "structure": {"cell": {"a": 6.019}, "sites": [["Hf", "4a", 0, 0, 0], ["Fe", "4c", 0.25, 0.25, 0.25], ["Ru", "4d", 0.75, 0.75, 0.75], ["Si", "4b", 0.5, 0.5, 0.5]], "relaxed_in": "r²SCAN", "starting_structure": "a calculated one from the Open Quantum Materials Database"}, "ground_state": {"method": "r²SCAN", "program": "dft", "energy_above_hull_meV_per_atom": 198, "magnetic_order": "none"}, "run_times": {"this_property": ["r²SCAN relaxation in a fixed cell for the elastic constants, 2 runs (4 atoms, 1,024 k-points, 4 steps): 47 s each on 4 vCPUs (Intel Xeon)."]}}